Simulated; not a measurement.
{"formula": "Al2C", "space_group": "P6_3/mmc", "property": "band gap under pressure", "method": {"name": "r²SCAN, from cells of slightly less and more volume with the shape and atoms relaxed, at 0 K", "program": "dft", "known_error": "In our tests of r²SCAN on nine mostly stiff crystals without moments, the gap's dE/d ln V was on average 1.0 eV from the measured one and its dE/dP 7 meV per GPa, though a soft crystal's error per GPa can be many times that."}, "caution": "Some of these results are doubtful; see the notes after them.", "structure": {"cell": {"a": 3.121, "c": 9.332}, "sites": [["Al", "4f", "1/3", "2/3", 0.1096], ["C", "2a", 0, 0, 0]], "relaxed_in": "r²SCAN", "starting_structure": "a calculated one from the Alexandria database"}, "values": {"gap_slope_with_pressure_meV_per_GPa": -6.3, "gap_slope_with_log_volume_eV": 0.82, "least_direct_gap_slope_with_log_volume_eV": 0.52, "hydrostatic_bulk_modulus_GPa": 131}, "ground_state": {"method": "r²SCAN", "program": "dft", "energy_above_hull_meV_per_atom": 101, "band_gap_eV": 0.07, "magnetic_order": "none"}, "notes_on_the_results": {"notes": ["With 1% less and more volume (steps of 0.01 in ln V), and the shape and atoms relaxed, the pressure changes by +1.33 and −1.28 GPa, which is a bulk modulus of 131 GPa. Each 1% of volume changes a by 0.34% and c by 0.32%.", "The r²SCAN gap changes by −8 meV when squeezed and by +8 meV when stretched, so dE/d ln V is 0.82 eV and dE/dP is −6.3 meV per GPa.", "The least direct gap changes by −5 meV when squeezed and by +5 meV when stretched, so its dE/d ln V is 0.52 eV and its dE/dP is −4.0 meV per GPa.", "A slope of under 1 eV in the volume is within the method's error, so even its sign is unsure.", "The remaining notes are on the crystal's structure and ground state.", "In r²SCAN, a gap as narrow as this crystal's is often half the real one, or less."]}, "run_times": {"this_property": ["r²SCAN relaxation in a fixed cell, 5 runs (6 atoms, 1,536 k-points): from 5 s (1 step) to 8 s (2 steps) on 16 vCPUs, summing to 31 s.", "r²SCAN single point with band energies, 3 runs (6 atoms, 845 k-points, bands at 214 k-points): 7 to 8 s each on 4 vCPUs (AMD EPYC), summing to 23 s.", "Together these used 9.8 vCPU-minutes."]}}